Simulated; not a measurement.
{"formula": "Zn3Al2", "space_group": "R-3m", "property": "plasma frequency and Fermi velocity", "method": {"name": "r²SCAN", "program": "The DFT code and BoltzTraP2 26.3.1", "known_error": "In our tests on 28 metals, its plasma frequencies missed the measured ones by 13% in the median and were mostly too high, most of all in the magnets Fe and FeSn, at 1.7 and 2.6 times the measured."}, "notes": ["BoltzTraP2 interpolated the bands from 1938 irreducible k-points. The sums over the Fermi surface are at 300 K, without spin–orbit coupling. The plasma frequency is Drude's, unscreened. All electrons are taken to have one mean free path λ, which isn't calculated. Correlations that make electrons heavier are left out."], "values": {"plasma_frequency_eV": 9.49, "rms_fermi_velocity_1e5_m_per_s": 14.0, "resistivity_times_mean_free_path_1e-16_ohm_m2": 7.98, "lowest_plasma_frequency_eV": 8.93, "highest_plasma_frequency_eV": 9.76, "resistivity_times_mean_free_path_along_best_axis_1e-16_ohm_m2": 7.48, "resistivity_times_mean_free_path_along_worst_axis_1e-16_ohm_m2": 9.2}, "structure": {"cell": {"a": 2.852, "c": 32.15}, "sites": [["Zn", "3a", 0, 0, 0], ["Zn", "6c", 0, 0, 0.199], ["Al", "6c", 0, 0, 0.4003]], "relaxed_in": "r²SCAN", "starting_structure": "a calculated one from the Alexandria database"}, "ground_state": {"method": "r²SCAN", "program": "dft", "energy_above_hull_meV_per_atom": 28, "magnetic_order": "none"}, "notes_on_the_results": {"notes": ["The plasma frequency is 9.76 eV in the ab plane and 8.93 along c, with a root mean square of 9.49. On their own k-mesh, these sums have 0.27 states per eV and atom at the Fermi level.", "The resistivity times λ is 7.48 × 10⁻¹⁶ Ω m² in the ab plane and 9.20 along c, with a harmonic mean of 7.98."]}, "run_times": {"this_property": ["r²SCAN single point with band energies, 5 runs (5 atoms, 675 k-points): from 6 s (bands at 111 k-points) to 13 s (bands at 320 k-points) on 4 vCPUs (AMD EPYC), summing to 39 s.", "r²SCAN single point with band energies, 3 runs (5 atoms, 675 k-points): from 5 s (bands at 969 k-points) to 9 s (bands at 765 k-points) on 16 vCPUs (AMD EPYC), summing to 21 s.", "BoltzTraP2, band interpolation and Boltzmann transport, 4 runs (5 atoms, 6 bands): from 8 s (266 irreducible k-points) to 28 s (1,938 irreducible k-points) on 4 vCPUs (AMD EPYC), summing to 59 s.", "Together these used 12 vCPU-minutes."]}}